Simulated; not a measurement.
{"formula": "Mg2Zn3SeS4", "space_group": "I-4m2", "property": "quasiparticle band gap", "method": {"name": "G₀W₀ from r²SCAN, without phonons or spin–orbit coupling, but for the values that name the coupling", "program": "dft", "known_error": "In our tests on 44 semiconductors without heavy atoms, none an oxide, G₀W₀ from r²SCAN missed the measured band gap by 0.15 eV on average, and was more often too wide."}, "notes": ["For the gap with spin–orbit coupling, each band edge is moved as the coupling moves it in r²SCAN.", "Excitons absorb light below this gap: by some tens of meV in a covalent semiconductor, by up to several tenths of an eV in an oxide, and by 1 to 4 eV where molecular ions or separate groups, such as NO₂⁻ or VO₄³⁻, hold them.", "The DFT code gives the quasiparticle levels, and our own scripts extrapolate them in plane waves and k-points and interpolate them onto a denser mesh of k-points."], "values": {"band_gap_eV": 4.03, "gap_type": "direct", "valence_top_at": "Γ", "conduction_bottom_at": "Γ", "least_direct_gap_eV": 4.03, "numerical_error_eV": 0.06, "quasiparticle_weight_at_valence_top": 0.78, "quasiparticle_weight_at_conduction_bottom": 0.82, "gap_between_the_same_states_in_r²SCAN_eV": 2.96, "gap_between_the_same_states_with_bare_exchange_eV": 10.0, "band_gap_with_spin_orbit_eV": 4.0, "least_direct_gap_with_spin_orbit_eV": 4.0}, "structure": {"cell": {"a": 3.917, "c": 27.898}, "sites": [["Mg", "4e", 0, 0, 0.1925], ["Zn", "2a", 0, 0, 0], ["Zn", "4e", 0, 0, 0.4066], ["Se", "2c", 0, 0.5, 0.25], ["S", "4f", 0, 0.5, 0.0467], ["S", "4f", 0, 0.5, 0.6403]], "relaxed_in": "r²SCAN", "starting_structure": "a calculated one, made by putting other elements into a structure from the Materials Project or the Crystallography Open Database and relaxing it with the learned potential PET-OMat"}, "ground_state": {"method": "r²SCAN", "program": "dft", "energy_above_hull_meV_per_atom": 41, "band_gap_eV": 2.96, "magnetic_order": "none"}, "notes_on_the_results": {"notes": ["On 49 k-points, with the screening and the empty bands cut off at 100 eV, G₀W₀'s gap is an unconverged 3.96 eV. Extrapolating the mesh, from 25 and 49 points, changes that by +0.01 eV. Extrapolating the basis, by runs with harder PAW files and cutoffs of up to 260 eV on a coarser mesh, and by a remainder that is fitted to higher cutoffs in small cells, changes it by +0.06 eV. The numerical error is about ±0.06 eV, mostly from the basis."]}, "run_times": {"this_property": ["G₀W₀@r²SCAN quasiparticle energies with their ground state, 4 runs (10 atoms): from 12 s (2×2×2 k-mesh, 534 bands, 100 eV screening cutoff) to 41 s (25 k-points, 534 bands, 100 eV screening cutoff) on 4 vCPUs (AMD EPYC), summing to 1.9 min.", "G₀W₀@r²SCAN quasiparticle energies with their ground state, 2 runs (10 atoms): 32 s (49 k-points, 534 bands, 100 eV screening cutoff) and 46 s (2×2×2 k-mesh, 2,097 bands, 260 eV screening cutoff) on 16 vCPUs (AMD EPYC).", "r²SCAN single point with band energies (10 atoms, 49 k-points, bands at 14 k-points): 11 s on 4 vCPUs (AMD EPYC).", "r²SCAN+SOC single point with band energies (10 atoms, 49 k-points, with a search for the band edges over many further k-points): 16 s on 16 vCPUs (AMD EPYC).", "Together these used 33 vCPU-minutes."]}}